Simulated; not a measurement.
{"formula": "Ho3GaS6", "space_group": "Cmc2_1", "property": "lattice thermal conductivity", "of": {"temperature_K": 600}, "method": {"name": "the phonons' Boltzmann equation with three-phonon, four-phonon and isotope scattering, and wave-like tunnelling between branches, on forces from r²SCAN", "program": "Our DFT code, phono3py 4.13 and FourPhonon 1.3, with our own scripts for the force constants", "known_error": "In our test of r²SCAN near 300 K on 44 crystals that are bonded in three dimensions, it lay typically 13% above single crystals' measured values and 50% above polycrystals', and one in ten was off by a factor of 2."}, "notes": ["The crystal is taken as perfectly ordered, and any mixing of its elements on one kind of site, as in a solid solution, would usually lower the conductivity, and greatly if their masses differ widely.", "The conductivity is a mean over directions, for the perfect lattice as it is at 0 K, whether or not that survives to this temperature.", "The force constants were fitted to the forces in 70 randomly displaced supercells, with Born charges found by perturbation theory in our DFT code with r²SCAN.", "The strongest bonds set the cubic forces' share, which says little of a loosely held atom.", "The carriers' medians are weighted by the heat that each mode carries, and that of the free path needn't be the product of the other two. These medians follow whichever modes still carry the heat, so more scattering can raise them.", "Branches are counted from the lowest at each wavevector.", "The phonons' mesh has 270 wavevectors, and a listed mode's share of the heat is that of all its equivalent wavevectors together. The modes nearest Γ also stand for the longer waves that the mesh misses, so their shares, and those of the lowest frequencies, depend on the mesh.", "Tunnelling between branches is in the conductivity, and is left out of the shares of the heat and of the medians.", "The 4f levels of Ho, which scatter phonons and hold heat in a real crystal, are left out.", "An element's sites are numbered in the order in which the structure lists them.", "Wavevectors q are in the reciprocal axes of the conventional cell.", "Our tests of these vibrations against measurement had no crystal with a partly filled 4f shell in the core.", "The remaining notes are on the crystal's structure and ground state.", "Ho is calculated as trivalent, with its 4f electrons held in the core, so their moment and levels are left out. Its PAW file is pslibrary's, regenerated with an added f projector that was set by agreement with VASP.", "The gap in r²SCAN is usually too narrow, but the 4f levels that are left out, above all Pr's and Tb's, can really lie inside a wide gap, and make the real one narrower still."], "values": {"conductivity_W_per_m_K": 1.7, "conductivity_by_axis_W_per_m_K": {"a": 1.8, "b": 1.4, "c": 1.9}, "isotopically_pure_conductivity_W_per_m_K": 1.7, "conductivity_in_100_nm_grains_W_per_m_K": 1.2, "conductivity_by_axis_within_one_100_nm_grain_W_per_m_K": {"a": 1.3, "b": 1.1, "c": 1.4}, "frequency_below_which_heat_is_carried_in_100_nm_grains_cm-1": {"50%": 43, "90%": 109}, "percent_of_heat_by_the_lowest_three_branches_in_100_nm_grains": 74, "lattice_thermal_diffusivity_mm2_per_s": 0.94, "isochoric_heat_capacity_MJ_per_m3_K": 1.8, "heat_carriers": {"median_free_path_nm": 30, "median_speed_km_per_s": 2.3, "median_lifetime_ps": 12, "percent_of_heat_capacity_that_carries_half_the_heat": 0.44}, "frequency_below_which_heat_is_carried_cm-1": {"50%": 38, "90%": 87}, "percent_of_heat_by_frequency_cm-1": {"0 to 40": 57, "40 to 60": 25, "60 to 80": 7, "80 to 100": 3, "100 to 120": 2, "120 to 140": 1, "over 140": 4}, "percent_of_heat_by_branch": {"1": 20, "2": 32, "3": 30, "4": 3, "5": 2, "6": 1, "7 to 60": 13}, "modes_that_carry_the_most_heat": [{"branch": 3, "at": "q = (1/5, 0, 0)", "equivalent_wavevectors": 2, "frequency_cm-1": 32, "speed_km_per_s": 5.0, "lifetime_ps": 36, "percent_of_heat": 6.9}, {"branch": 3, "at": "q = (0, 0, 1/9)", "equivalent_wavevectors": 2, "frequency_cm-1": 29, "speed_km_per_s": 4.9, "lifetime_ps": 37, "percent_of_heat": 6.2}, {"branch": 2, "at": "q = (1/5, 0, 1/9)", "equivalent_wavevectors": 4, "frequency_cm-1": 25, "speed_km_per_s": 2.8, "lifetime_ps": 41, "percent_of_heat": 4.4}, {"branch": 3, "at": "q = (1/5, 0, 1/9)", "equivalent_wavevectors": 4, "frequency_cm-1": 40, "speed_km_per_s": 4.4, "lifetime_ps": 14, "percent_of_heat": 3.7}, {"branch": 2, "at": "q = (0, 1/3, 1/9)", "equivalent_wavevectors": 4, "frequency_cm-1": 28, "speed_km_per_s": 2.7, "lifetime_ps": 29, "percent_of_heat": 3.7}, {"branch": 2, "at": "q = (1/5, 1/3, 1/9)", "equivalent_wavevectors": 8, "frequency_cm-1": 32, "speed_km_per_s": 2.4, "lifetime_ps": 21, "percent_of_heat": 3.4}, {"branch": 2, "at": "q = (1/5, 1/3, 0)", "equivalent_wavevectors": 4, "frequency_cm-1": 29, "speed_km_per_s": 2.7, "lifetime_ps": 27, "percent_of_heat": 3.2}, {"branch": 3, "at": "q = (0, 1/3, 0)", "equivalent_wavevectors": 2, "frequency_cm-1": 38, "speed_km_per_s": 4.3, "lifetime_ps": 13, "percent_of_heat": 2.8}], "heat_capacity_weighted_anharmonic_linewidth_percent_of_frequency": 3.6, "cubic_forces_at_classical_thermal_displacements_percent_of_harmonic": 25, "four_phonon_percent_of_heat_carrying_phonons_scattering": 9, "tunnelling_percent_of_conductivity": 16}, "structure": {"cell": {"a": 10.622, "b": 13.193, "c": 6.415}, "sites": [["Ho", "4a", 0, 0.0978, 0], ["Ho", "8b", 0.1848, 0.4006, 0.0896], ["Ga", "4a", 0, 0.299, 0.626], ["S", "4a", 0, 0.2826, 0.275], ["S", "4a", 0, 0.4595, 0.7714], ["S", "8b", 0.1627, 0.0307, 0.2936], ["S", "8b", 0.1656, 0.2325, 0.8054]], "relaxed_in": "r²SCAN", "starting_structure": "a calculated one from the Materials Project"}, "ground_state": {"method": "r²SCAN", "program": "our DFT code", "energy_above_hull_meV_per_atom": 0, "magnetic_order_without_4f_moments": "none"}, "notes_on_the_results": {"notes": ["The conductivity would be 8% higher without four-phonon scattering, and unchanged in the relaxation-time approximation.", "Our own correction for the longest sound waves, which phono3py's mesh samples poorly, gives 15% of the conductivity.", "The grains' walls are taken to scatter every phonon. The conductivity in grains includes 0.27 W/(m K) of tunnelling, which was calculated again with the walls' scattering added to the modes' widths. The values by axis within one grain include tunnelling.", "Tunnelling isn't calculated again for the mean values without four-phonon scattering and with one isotope of each element, but is held at 0.27 W/(m K).", "By the fitted force constants, the lowest optical mode at Γ is 69 cm⁻¹, with 91% of its kinetic energy on Ho (84% on Ho2); and the lowest mode of the waves that double the cell, at q = (1/2, 1/2, 0), is 43 cm⁻¹, moving the atoms mostly along c, with 78% of its kinetic energy on Ho (47% on Ho1 and 31% on Ho2) and 19% on S (13% on S3). A mode can be low because its atoms are heavy, so these shares needn't show which atom is held most loosely.", "A separate calculation of its harmonic spectrum, by frozen waves, found no imaginary mode at its own wavevectors."]}, "run_times": {"this_property": ["Drawing of randomly displaced supercells: 3 s on 4 vCPUs (AMD EPYC).", "Our DFT code, r²SCAN single point, 32 runs: from 11 s (60 atoms, 6 k-points) to 48 s (60 atoms, 18 k-points) on 16 vCPUs, summing to 12 min.", "Our DFT code, r²SCAN single point, 12 runs: from 3 s (100 atoms, 4 k-points) to 4 s (100 atoms, 9 k-points) on one H100 GPU, summing to 40 s.", "Our DFT code, r²SCAN single point, 30 runs: from 26 s (80 atoms, 3 k-points) to 3.1 min (100 atoms, 4 k-points) on 4 vCPUs, summing to 37 min.", "Our DFT code, r²SCAN DFPT permittivity and Born charges with their ground state (20 atoms, 48 k-points, 288-point k-mesh for the field's response in a reduced basis): 77 s on one H100 GPU.", "phono3py and FourPhonon, phonon Boltzmann transport with three-phonon scattering and randomly sampled four-phonon processes, after a fit of force constants to given forces (20 atoms, 270 three-phonon q-points): 5.4 min on 16 vCPUs (AMD EPYC).", "Together these used 7.2 vCPU-hours and 2.0 min of an H100."]}}